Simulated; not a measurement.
{"formula": "Na5Pr4Ge4O16F", "space_group": "I-4", "property": "band gap", "method": {"name": "HSE06, without phonons or spin–orbit coupling", "program": "our DFT code"}, "notes": ["Real 4f levels can lie within the gap, and absorb light below it.", "The remaining notes are on the crystal's structure and ground state.", "Pr is calculated as trivalent, with its 4f electrons held in the core, so their moment and levels are left out. Its PAW file is pslibrary's, regenerated with an added f projector that was set by agreement with VASP.", "Pr's filled 4f level can really lie above the anions' bands, and narrow the gap greatly. Pr₂O₃'s measured optical gap is 3.9 eV (quoted by Boust et al., arXiv:2110.00400), while in our test HSE06 gave 5.3 with Pr's 4f shell frozen."], "structure": {"cell": {"a": 12.128, "c": 5.711}, "sites": [["Na", "2a", 0, 0, 0], ["Na", "8g", 0.0868, 0.3953, 0.4741], ["Pr", "8g", 0.116, 0.8177, 0.4743], ["Ge", "8g", 0.1018, 0.248, 0.9895], ["O", "8g", 0.0351, 0.2195, 0.7236], ["O", "8g", 0.0458, 0.1723, 0.2205], ["O", "8g", 0.1061, 0.3902, 0.0445], ["O", "8g", 0.2039, 0.7618, 0.0748], ["F", "2b", 0, 0, 0.5]], "relaxed_in": "r²SCAN", "starting_structure": "a calculated one from the Materials Project"}, "values": {"band_gap_eV": 5.57, "gap_type": "direct", "valence_top_at": "Γ", "conduction_bottom_at": "Γ", "least_direct_gap_eV": 5.57}, "ground_state": {"method": "r²SCAN", "program": "our DFT code", "energy_above_hull_meV_per_atom": 3, "band_gap_eV": 4.55, "magnetic_order_without_4f_moments": "none"}, "notes_on_the_results": {"on_the_method": {"known_error": "In our tests on crystals other than halides to which it gave 4 to 6 eV, HSE06 missed 14 measured band gaps by 0.4 eV on average, nearly always too narrow, and 28 edges of absorption by as much, either way."}}, "run_times": {"this_property": ["Our DFT code, HSE06 single point with band energies (30 atoms, 24 k-points, bands at 1 k-point): 2.8 min on 16 vCPUs (AMD EPYC)."]}}